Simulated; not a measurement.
{"formula": "CdS", "space_group": "F-43m", "property": "barrier to an ion's migration", "of": {"ion": "Cd", "charge": 2, "mechanism": "vacancy", "path": "the easiest"}, "method": {"name": "HSE06 in a supercell, on paths from nudged elastic bands in the learned potential PET-MAD", "program": "The DFT code, with UPET 0.3.1 and ASE 3.30 for the paths", "known_error": "In our tests on 21 barriers of charged defects in insulators, nearly all of them vacancies, HSE06 missed the measured one by 0.16 eV on average and was too low in 17, where r²SCAN missed by 0.13 eV."}, "notes": ["The barrier is the least energy, above the lowest form of one isolated vacancy, at which the hops that were found join into an endless path. The energy to make the vacancy, its binding to other defects, and zero-point motion are left out.", "The potential's own values and the size corrections come from structures that the learned potential PET-MAD relaxed and DFT didn't. The potential was trained on r²SCAN, and has no notion of charge.", "Each energy has its own size correction, for the strain between the defect and its periodic copies, which the potential finds in a cell of 324 atoms. By a sum over point charges, the charge's interaction with its copies makes the barrier too high by about 0.7 eV divided by the static permittivity, which wasn't calculated.", "HSE06 samples the supercell's whole zone with one special k-point.", "Fixed settings of the search for hops, unless a run says otherwise: BFGS relaxes the defect's forms to 0.015 eV/Å or for 150 steps, whichever comes first. A band starts with 5 to 9 images between its ends, and has springs of 1 eV/Å² and the improved tangent. FIRE moves it to 0.3 eV/Å or for 25 steps, and then, with its top image climbing and looser limits for the others, to 0.04 eV/Å or for 80 steps. A band that passes a resting place is split there. A top image that hasn't settled is then moved on its own, by BFGS. A hop is given up if its ends relax to other places, if over 0.12 eV/Å is left on its top image, or if an atom jumps over 2.2 Å between images. In a larger cell BFGS relaxes each form and saddle to 0.01 eV/Å or for 110 steps, with a saddle kept from moving along its band. Any band still running 120 minutes into the search is stopped, and so is any relaxation at 180 minutes.", "Fixed settings of DFT's correction of a hop: it takes up to 10 quasi-Newton steps, which start from the potential's force constants and move no atom over 0.2 Å. They end once the next is predicted to change the energy by under 0.02 eV, or 0.06 after the last that is allowed, and that change is added. A saddle whose first forces reach 0.15 eV/Å (rms) is also tested by a step off it, if any step is left. HSE06 takes its own such steps after the semilocal functional's, from that one's geometry and force constants wherever it has settled the cell.", "The remaining notes are on the crystal's structure and ground state.", "The gap in r²SCAN is typically 20 to 30% too narrow, by our tests."], "caution": "Some of these results are doubtful; see the notes after them.", "values": {"barrier_eV": 0.92, "path_crosses_the_crystal": "in all three directions", "hops_calculated_in_DFT": [{"between": "two Cd sites", "length_Å": 4.16, "direction": "along ⟨110⟩", "saddle_above_the_lowest_form_eV": 0.92}], "neighbours_of_the_moving_ion": {"at_the_limiting_saddle": "3 S at 2.43 to 2.83 Å, 2 more S at 2.84 Å and 2 Cd at 3.40 Å", "nearest_other_atom_there": "S at 3.95 Å", "nearest_S_there_had_they_not_moved": "2.04 to 3.07 Å", "nearest_S_when_it_is_on_its_lattice_site": "4 at 2.55 Å"}, "size_correction_in_the_barrier_eV": -0.02, "by_the_learned_potential_alone": {"barrier_eV": 0.86, "energies_along_the_limiting_hop_without_size_correction_eV": [0.0, 0.12, 0.42, 0.74, 0.88, 0.78, 0.48, 0.14, 0.0], "limiting_hop_bows_by_Å": 0.7}}, "structure": {"cell": {"a": 5.878}, "sites": [["Cd", "4a", 0, 0, 0], ["S", "4c", 0.25, 0.25, 0.25]], "relaxed_in": "r²SCAN", "starting_structure": "a measured one from the Crystallography Open Database"}, "ground_state": {"method": "r²SCAN", "program": "dft", "energy_above_hull_meV_per_atom": 0, "magnetic_order": "none"}, "notes_on_the_results": {"notes": ["The supercell has 54 atoms and repeats every 12.5 Å, with the crystal's lattice held. The vacancy is made by removing Cd²⁺, against a uniform background charge, so no polaron goes with it. The lattice is r²SCAN's, and HSE06's own could give another barrier. The potential has no notion of charge, so its own energies may be those of another charge.", "For the vacancy, DFT's energy is that of a structure which the potential relaxed and DFT didn't, since DFT's forces on it were already small.", "For comparison, r²SCAN by the DFT code puts the limiting saddle 0.82 eV above the same form of the vacancy, with the same correction for the cell's size, where HSE06 has 0.92. The semilocal functional's forces were already small for the vacancy and the saddle, which it left as the potential had relaxed them.", "On the vacancy as the potential had relaxed it, HSE06 found forces of 0.08 eV/Å (rms), so small that the gain from relaxing was only estimated. On the saddle as the potential had relaxed it, HSE06 found forces of 0.07 eV/Å (rms), and took 1 step, which moved atoms by up to 0.07 Å.", "In the supercell the potential has 0.88 eV for the saddle that limits its own easiest path, and on the same structures, with no atom moved, a second potential, PET-OMat, has 0.77 eV.", "The search follows a limited number of forms and hops, and can miss a lower path. Of 2 candidate hops, 1 was followed to a saddle."]}, "run_times": {"this_property": ["HSE06 single point, 4 runs: from 6 s (2 atoms, 5×5×5 k-mesh) to 72 s (53 atoms, 1 k-point, charged cell) on 16 vCPUs (AMD EPYC), summing to 3.4 min.", "r²SCAN single point, 3 runs: from 3 s (2 atoms, 5×5×5 k-mesh) to 23 s (53 atoms, 1 k-point, charged cell) on 4 vCPUs (AMD EPYC), summing to 45 s.", "The learned potential PET-MAD, relaxations and nudged elastic bands for a vacancy's hops (53 atoms, at least 1 path, minima and saddles relaxed again with 323 atoms): 50 s on 16 vCPUs (Intel Xeon).", "The learned potential PET-MAD, finite-difference Hessian to precondition DFT's steps, 2 runs (53 atoms): 44 to 45 s each on 4 vCPUs (AMD EPYC).", "Together these used 77 vCPU-minutes."]}}